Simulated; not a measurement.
{"formula": "LiAlGe", "space_group": "F-43m", "property": "Pockels effect", "method": {"name": "r²SCAN perturbation theory for χ⁽²⁾, the Raman tensors, the Born charges and the vibrations at Γ, in a clamped cell at 0 K and at low optical frequency", "program": "The DFT code, with our own scripts for combining those by Veithen, Gonze and Ghosez's formula", "known_error": "The error of these figures isn't known, since our tests against measurement counted no such run."}, "notes": ["A direction in square brackets is a lattice vector's."], "caution": "The crystal's structure or ground state is in some doubt; see the notes after the results.", "structure": {"cell": {"a": 5.968}, "sites": [["Li", "4a", 0, 0, 0], ["Al", "4b", 0.5, 0.5, 0.5], ["Ge", "4c", 0.25, 0.25, 0.25]], "relaxed_in": "r²SCAN", "starting_structure": "a measured one from the Crystallography Open Database"}, "values": {"largest_r_pm_per_V": null, "largest_n3r_pm_per_V": null, "largest_n3r_over_the_permittivity_along_the_field_pm_per_V": null}, "ground_state": {"method": "r²SCAN", "program": "dft", "energy_above_hull_meV_per_atom": 0, "magnetic_order": "none"}, "notes_on_the_results": {"notes": ["This run failed a check, so its figures are only in these notes, as calculated, and aren't given as values. In r²SCAN the gap is only 0.30 eV, just under our limit of 0.3 eV, below which a response of third order may be far off.", "The electrons' response keeps r²SCAN's own gap, which is about 0.3 eV on its k-mesh, though a mesh can miss the band edges. The cell is clamped, as above its acoustic resonances, so the part that a piezoelectric strain adds is left out.", "r in pm/V, with its electrons' and its ions' parts in brackets, and x, y and z along a, b and c: r₄₁ = +2.06 (+2.21, −0.14), and symmetry gives the rest.", "The largest coefficient for any polarisation of the light and direction of the field is 2.38 pm/V, for light polarised along [111] and a field along [111]. The clamped permittivity along that field is 16.9.", "Of that coefficient, taken as positive, the electrons give +2.55 pm/V and the ions −0.16. The ions' largest parts come from the vibrations at 299 cm⁻¹ (−0.31 pm/V, with its kinetic energy 54% on Al, 32% on Ge and 14% on Li) and 346 cm⁻¹ (+0.15 pm/V, with 80% on Li and 20% on Al).", "The electrons' refractive index n at low frequency is 3.668. A field E changes the refractive index n by −n³rE/2.", "The product n³r reaches 118 pm/V, for about the same light and field as r.", "The ratio of n³r to the clamped permittivity along the field reaches 6.96 pm/V, for about the same light and field as r.", "The remaining notes are on the crystal's structure and ground state.", "Learned potentials relaxed some other structures of this formula and put them higher, and DFT didn't calculate them, so one may still be lower.", "In r²SCAN, a gap as narrow as this crystal's is often half the real one, or less."]}, "run_times": {"this_property": ["r²SCAN DFPT Raman tensors and χ⁽²⁾ with their ground state (3 atoms, 6×6×6 k-mesh, 10×10×10 k-mesh for the density and further k-points of its own for the field's response): 15 s on 16 vCPUs (AMD EPYC).", "r²SCAN DFPT Γ-point phonons, permittivity and Born charges with their ground state (3 atoms, 7×7×7 k-mesh, 10×10×10 k-mesh for the density and further k-points of its own for the field's response): 20 s on 4 vCPUs (AMD EPYC).", "Together these used 5.3 vCPU-minutes."]}}